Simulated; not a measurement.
{"formula": "NaAgInCl6", "space_group": "P312", "property": "electric field gradients and quadrupole couplings", "method": {"name": "r²SCAN+rVV10", "program": "dft", "known_error": "In our tests on 74 crystals, none a known magnet or with a U, 83 quadrupole couplings lay typically 10% from the measured ones, but small ones can be far off, and in four salts with nearly degenerate d orbitals Fe's Mössbauer splittings were mostly 1.6 to 3 times too large."}, "notes": ["The gradients are for atoms at rest. Vzz is the tensor's principal value of largest size. A coupling is the size of eQVzz/h, for the isotope's tabulated quadrupole moment Q (Stone, IAEA, INDC(NDS)-0833, 2021).", "Spin–orbit coupling is left out, which can move the gradients at and beside In. In our tests it moved some heavy elements' by next to nothing, and Bi's in Bi₂Se₃ by over half.", "The gradients are those of the magnetic state, whose order, uneven filling of the orbitals or slight distortion can give a site a gradient or an asymmetry that the structure's symmetry forbids. Where it makes a site's atoms differ, the largest is given. An NQR line leaves out the hyperfine field of that order, which would split it.", "The remaining notes are on the crystal's structure and ground state.", "Without a U, r²SCAN+rVV10 can turn an insulating oxide or halide with moments into a metal.", "r²SCAN+rVV10 can give a metal moments that are too large, or that the real one lacks, and can choose the wrong order."], "caution": "Some of these results are doubtful; see the notes after them.", "values": {"sites": {"Na": {"Vzz_1e21_V_per_m2": -0.04, "asymmetry": 0.0, "isotope": "23Na", "quadrupole_coupling_size_MHz": 0.103, "highest_NQR_line_MHz": 0.052}, "Ag": {"Vzz_1e21_V_per_m2": -0.21, "asymmetry": 0.0}, "In": {"Vzz_1e21_V_per_m2": 0.4, "asymmetry": 0.0, "isotope": "115In", "quadrupole_coupling_size_MHz": 7.54, "highest_NQR_line_MHz": 1.26}, "Cl": {"Vzz_1e21_V_per_m2": -12.4, "asymmetry": 0.32, "Vzz_axis": "at 88° to its shortest bond (to In)", "isotope": "35Cl", "quadrupole_coupling_size_MHz": 24.6, "highest_NQR_line_MHz": 12.5}}}, "structure": {"cell": {"a": 6.527, "c": 5.975}, "sites": [["Na", "1a", 0, 0, 0], ["Ag", "1d", "1/3", "2/3", 0.5], ["In", "1f", "2/3", "1/3", 0.5], ["Cl", "6l", 0.3589, 0.0077, 0.2576]], "relaxed_in": "r²SCAN+rVV10", "starting_structure": "a calculated one from the Alexandria database"}, "ground_state": {"method": "r²SCAN+rVV10", "program": "dft", "energy_above_hull_meV_per_atom": 33, "magnetic_order": "ferromagnetic"}, "notes_on_the_results": {"notes": ["By Löwdin's projections, Cl's p orbital along the axis of Vzz holds 1.95 electrons, and the two across it 1.76 each on average. These counts move charge from anions to cations, so they compare only between sites with like neighbours, and to about 0.03 electron. In our tests an imbalance of under 0.2 electron followed the gradient poorly.", "At Na, Ag and In, a coarser mesh of k-points may change the gradient by up to a quarter, or by 0.04 × 10²¹ V/m² where it is small.", "The remaining notes are on the crystal's structure and ground state.", "The Ag ions lie on a symmetry axis and, by a rough count from the net moment, may have their d level partly filled. Uniform strains that split it led to no clearly lower state, but no run started from a Jahn–Teller distortion that alternates from ion to ion. So r²SCAN+rVV10 could have missed a gap that needs such a distortion, or an order of the orbitals or charges."]}, "run_times": {"this_property": ["r²SCAN+rVV10 single point with electric field gradients, 2 runs (9 atoms, spin-polarised): 64 s (1,100 k-points) and 2.1 min (2,366 k-points) on 16 vCPUs (Intel Xeon).", "r²SCAN+rVV10 single point (9 atoms, 768 k-points, spin-polarised): 26 s on 16 vCPUs (AMD EPYC).", "Together these used 58 vCPU-minutes."]}}